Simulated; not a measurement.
{"formula": "TaFe3", "space_group": "R3m", "property": "orbital make-up of the electronic states", "method": {"name": "r²SCAN, with Löwdin's projections of the states", "program": "our DFT code", "known_error": "In our tests on 61 crystals, our DFT code and VASP agreed within 0.05 eV on a centre and 1 point on a share nine times in ten, but another choice of orbitals often changes a share by 10 to 60% of itself, and typically moves a centre by 0.1 eV, or by 0.3 for an early metal's d and 0.7 for a metal's p."}, "notes": ["Our DFT code projects the states on free atoms' orbitals, made orthogonal by Löwdin's method, and our own script averages over energy, so counts and shares are approximate.", "A shell's centre is the mean energy of the middle 80% of its filled states, over all its element's atoms, and its marks are the means around their 10% and 90% points. Its count includes its share of the bonds, so a formally empty shell has one too.", "Energies are from the Fermi level, and states are counted down to −12 eV, or −17 for Ta 5d. A shell may have gaps between its marks, so its centre is a mean and needn't be a level. Weight in a distant band can pull a mark far out, and the centre too.", "Densities of states are of both spins, and are converged to about 5%, except beside narrow peaks and in dips. Those at the Fermi level are averaged over about 0.1 eV, so beside a steep edge they take in its tail.", "The rest of the states lies in shells that aren't named, such as most elements' outer s, or in no orbital, as between the atoms. Most metals' empty p shells aren't projected on, so their neighbours' counts and shares take in part of that weight.", "These states are calculated without spin–orbit coupling, which would split Ta 5d.", "The remaining notes are on the crystal's structure and ground state.", "r²SCAN puts the magnetic metals Cr, Fe and Co too low in energy beside many of their compounds, so one that has been made can seem unstable, most of all where that element is among its competing phases.", "r²SCAN can give a metal moments that are too large, or that the real one lacks, and can choose the wrong order."], "values": {"filled_shells": {"Ta 5d": {"electrons_per_atom": 4.1, "centre_eV": -2.78, "lower_mark_eV": -5.1, "upper_mark_eV": -0.8}, "Fe 3d": {"electrons_per_atom": 6.7, "centre_eV": -2.83, "lower_mark_eV": -4.8, "upper_mark_eV": -1.2}}, "states_at_the_fermi_level_per_eV_per_atom": 0.71, "mean_states_per_eV_per_atom_in_ranges_from_the_fermi_level": {"−1.5 to 0 eV": 0.84, "−0.3 to 0 eV": 0.61, "0 to 0.3 eV": 0.93, "0 to 1.5 eV": 0.96}, "shares_at_the_fermi_level_percent": {"Fe 3d": 55, "Ta 5d": 36, "the rest": 9}, "states_at_the_fermi_level_per_eV_per_atom_of_its_element": {"Ta 5d": 1.02, "Fe 3d": 0.52}}, "structure": {"cell": {"a": 4.806, "c": 23.603}, "sites": [["Ta", "3a", 0, 0, 0], ["Ta", "3a", 0, 0, 0.1262], ["Ta", "3a", 0, 0, 0.5061], ["Fe", "3a", 0, 0, 0.3149], ["Fe", "3a", 0, 0, 0.6279], ["Fe", "3a", 0, 0, 0.815], ["Fe", "9b", 0.1667, 0.8333, 0.3978], ["Fe", "9b", 0.167, 0.833, 0.899]], "relaxed_in": "r²SCAN", "starting_structure": "a guess, made by putting other elements into another crystal's structure, and relaxing or resizing it with learned potentials"}, "ground_state": {"method": "r²SCAN", "program": "our DFT code", "energy_above_hull_meV_per_atom": 1, "magnetic_order": "ferrimagnetic"}, "notes_on_the_results": {"notes": ["Within 1.5 eV of the Fermi level the density of states, per eV and atom and averaged over about 0.1 eV, is highest (1.97) at the lower end of that range. Within 1.5 eV of the Fermi level it is lowest (0.39) at −0.75 eV."]}, "run_times": {"this_property": ["Our DFT code, r²SCAN single point with density of states (12 atoms, 9×9×9 k-mesh, 16×16×16 k-mesh for the density of states, spin-polarised): 3.6 min on 16 vCPUs (AMD EPYC)."]}}